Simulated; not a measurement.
{"formula": "Au2SiTe3", "space_group": "Imm2", "property": "Mössbauer parameters", "of": {"nucleus": "197Au"}, "method": {"name": "r²SCAN+rVV10", "program": "dft", "known_error": "Those of linear gold(I) were 11 to 38% too small, and those of square-planar gold(III) up to 1.9 mm/s off, most of all where the measured one is near zero."}, "notes": ["Spin–orbit coupling is left out, which can move the gradients at and beside Au and Te. In our tests it moved some heavy elements' by next to nothing, and Bi's in Bi₂Se₃ by over half."], "caution": "The crystal's structure or ground state is in some doubt; see the notes after the results.", "values": {"sites": {"Au": {"isomer_shift_mm_per_s": null, "quadrupole_splitting_mm_per_s": 0.48, "Vzz_1e21_V_per_m2": 4.41, "asymmetry": 0.36, "Vzz_axis": "along b"}}}, "structure": {"cell": {"a": 4.448, "b": 12.874, "c": 6.102}, "sites": [["Au", "4d", 0, 0.3382, 0], ["Si", "2a", 0, 0, 0.0298], ["Te", "2b", 0, 0.5, 0.2896], ["Te", "4d", 0, 0.164, 0.2557]], "relaxed_in": "r²SCAN+rVV10", "starting_structure": "a calculated one from the Open Quantum Materials Database"}, "ground_state": {"method": "r²SCAN+rVV10", "program": "dft", "energy_above_hull_meV_per_atom": 119, "magnetic_order": "none"}, "notes_on_the_results": {"notes": ["The parameters are for atoms at rest. Velocities are for the γ ray of 77.3 keV. The splitting has the sign of eQVzz, for the ground level's tabulated quadrupole moment Q of +547 mb (Stone, IAEA, INDC(NDS)-0833, 2021).", "At Au the isomer shift comes out as −0.07 mm/s.", "By Löwdin's projections in the DFT code, Au's d orbitals hold 9.77 electrons, and dxy + dx²−y² − (dxz + dyz)/2 − dz² is −0.01, with z along the axis of Vzz. These counts move charge from anions to cations, so they compare only between sites with like neighbours, and to about 0.03 electron. A positive imbalance makes Vzz more positive, but uneven p orbitals, which aren't counted, often outweigh it.", "The isomer shift is against a source in Pt, from the density at the nucleus by a straight line that is fitted to the measured shifts of 12 sites. It misses those by nearly a fifth of their range, so the shift isn't given as a value.", "The remaining notes are on the crystal's structure and ground state.", "Another structure of this formula, one built by analogy with a form of Cu₂SiTe₃, in space group Cc, lies 47 meV per atom below the crystal."]}, "run_times": {"this_property": ["r²SCAN+rVV10 single point with electric field gradients (6 atoms, 2,560 k-points): 7.6 min on 4 vCPUs (Intel Xeon).", "r²SCAN+rVV10 single point with electric field gradients on a coarser k-mesh as a check (6 atoms, 1,125 k-points): 61 s on 4 vCPUs (Intel Xeon).", "r²SCAN+rVV10 single point (6 atoms, 480 k-points): 32 s on 4 vCPUs (AMD EPYC).", "Together these used 37 vCPU-minutes."]}}